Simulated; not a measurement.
{"material": "amorphous SiO₂/largely crystalline HfO₂ with an oxide layer of La, at 10.9×10¹⁴ cations/cm²", "family": "thinner and thicker dipole layers between amorphous silica and largely crystalline hafnia", "design": {"dopant": "La", "codopant": null, "share": 50, "cations": 12}, "added_cations_1e14_per_cm2": {"La": 10.88}, "method": "Learned potentials made this structure. NEP89 quenched the two films, and PET-MAD relaxed them, and then, with every mass set to 25 u, melted the middle of the stack at 5000 K, held it at 3200 K for 4.5 ps, cooled it to 1400 K in 9 ps and then to 100 K, and relaxed it. r²SCAN at 500 eV (PAW, Γ point, dipole correction) then relaxed it for up to 12 steps, towards 0.12 eV/Å. Atoms tagged 0 stayed where the potentials put them, and those tagged 2 moved as one body. The undoped stacks' and crystalline oxides' values were calculated beforehand in the DFT code, with the same PAW files. A threshold shift is the vacuum step of a blank, which is the same stack with a layer of HfO₂, less this stack's. The blank's layer has as many cations as this one. What HSE06 adds to the blank is taken from a blank with eight. No cell was tested for whether bonds still join the silica to the hafnia.", "check_against_measurements": "At this dose the method failed its check. With La, Al and Y, mean shifts from the blank were 0.37 V off, where predicting no shift gives 0.29, though the three came out in the measured order. From the stack with no layer, which wasn't the check's zero, they were 0.20 V off. The measured values were interpolated or scaled from other doses, and the other elements and quantities are unchecked at this one. Measured with La alone, in other stacks: −55 mV for each 10¹⁴/cm² (Suarez-Segovia et al., IEEE Electron Device Letters), and −0.35 V from a cap of unknown dose (Sato et al., VLSI Symposium 2008).", "limits": "There is no silicon channel, gate metal or fixed charge, and the layer was put at the interface by hand. The potentials have no explicit long-range electrostatics. PET-MAD's energies favour large dipoles more than r²SCAN's do, so it probably exaggerates differences between layers. The slab's free faces can set its gap. The melt's height is fixed by an assumed volume for each oxide, which the added thickness mostly repeats.", "note": "This is one small glass. Its step scatters from glass to glass by 0.6 to 1.2 V, depending on the layer, so only the mean of many is a prediction. A state's shares are as the DFT code divides it among the atoms, and another division would give other shares.", "zero_of_the_shifts": "The blank only adds HfO₂ to HfO₂, which should shift nothing, yet its vacuum step lies 0.41 ± 0.05 V from that of the stack with no layer, for an unknown cause. So the zero of these shifts is unsure by about that much, and those from the blank were mostly more negative than the measured ones.", "threshold_shift_of_all_cells_V": {"mean": -0.911, "standard_error": 0.063, "cells": 128, "mean_from_the_stack_with_no_layer": -0.501}, "r2SCAN": {"vacuum_step_hafnia_less_silica_eV": -0.444, "slab_gap_eV": 4.073, "highest_filled_state_shares": {"O": 0.93, "Si": 0.0, "Hf": 0.01, "La": 0.06}, "lowest_empty_state_shares": {"O": 0.6, "Si": 0.18, "Hf": 0.01, "La": 0.22}, "threshold_shift_V": -0.813, "largest_force_left_eV_per_angstrom": 0.085, "dopants": {"La": {"effective_coordination_number": 5.48, "oxygen_bond_angstrom": 2.433, "share_of_its_oxygens_on_Si": 0.45, "share_of_its_oxygens_on_Hf": 0.52}}, "Si_O_Si_bridges": 40, "oxygens_on_one_Si": 16, "O_O_bonds": 0}, "HSE06_on_that_structure": {"vacuum_step_hafnia_less_silica_eV": -0.482, "slab_gap_eV": 5.043}, "structure_from_the_learned_potentials": {"cell_angstrom": [10.5, 10.5, 31.0], "elements": "O Si Si O O Si Si O O Si O O Si O O O O O Si O O O O O O O O O Si O O Si O O O Si Si O O O Si O O O Si O O Si O O Si Si Si O Si O O O O Si O O Si Si Si O Si Si O O O O Hf Hf O Hf Hf O O O Hf Hf O O O O O O O O O O Hf O O O Hf Hf Hf O O O O O O Hf O Hf O O O O O O O O O Hf Hf Hf O O O Hf O O O Hf O O Hf Hf Hf O O Hf O O Hf O O Hf O Hf La La O O O O O O O O O La O O La La O La La O O O La La La O O La La O", "tags": "100010111110100100110000101010101110111100001000010111000110101000100110121112112212122212122221121221112221121211222221211111121211212222111122111111111111111111111111111111", "positions_angstrom": [[10.18, 0.12, 10.076], [2.773, 7.508, 6.169], [5.548, 6.995, 6.973], [3.584, 1.217, 7.914], [2.66, 1.639, 10.396], [3.217, 6.475, 8.679], [0.097, 5.014, 10.619], [2.804, 2.995, 12.65], [3.63, 9.82, 9.672], [7.323, 9.487, 11.19], [8.308, 2.53, 9.202], [2.497, 7.604, 7.768], [1.28, 8.85, 16.214], [8.548, 8.969, 6.011], [0.393, 4.509, 6.747], [8.652, 9.978, 12.144], [6.854, 7.806, 7.485], [10.115, 5.268, 9.11], [3.781, 0.923, 9.462], [1.839, 5.167, 14.27], [9.142, 8.653, 8.581], [6.147, 5.694, 6.211], [2.276, 0.732, 5.781], [8.913, 0.657, 7.548], [1.198, 3.777, 10.691], [10.33, 0.14, 5.404], [1.1, 7.96, 14.821], [8.212, 4.478, 7.455], [9.747, 0.582, 11.594], [4.796, 1.503, 5.631], [9.107, 4.404, 11.173], [2.027, 4.667, 6.701], [3.119, 7.13, 10.193], [8.796, 1.987, 11.649], [5.153, 1.77, 9.818], [0.05, 9.358, 9.002], [5.345, 3.392, 9.644], [8.393, 6.81, 16.182], [6.003, 9.772, 12.172], [2.591, 9.12, 11.969], [6.69, 4.342, 6.912], [7.545, 0.778, 5.288], [4.416, 7.71, 6.017], [2.776, 3.269, 6.292], [5.536, 8.702, 13.406], [5.593, 3.934, 8.054], [2.401, 5.958, 5.733], [9.656, 5.201, 7.563], [9.346, 6.672, 6.952], [4.584, 9.494, 14.486], [8.824, 0.057, 6.016], [2.68, 3.138, 11.054], [2.636, 8.736, 10.416], [1.109, 8.55, 9.878], [1.202, 10.078, 6.109], [2.55, 5.073, 8.189], [4.798, 6.534, 8.333], [0.595, 6.118, 11.614], [3.959, 3.972, 10.33], [6.364, 1.635, 6.045], [6.633, 3.735, 10.672], [6.475, 1.238, 7.627], [8.184, 3.143, 10.683], [3.366, 1.736, 6.398], [7.773, 1.135, 8.61], [0.888, 9.844, 7.699], [8.121, 0.635, 17.291], [8.456, 7.984, 7.277], [6.737, 3.186, 5.8], [4.856, 7.332, 12.879], [7.402, 0.052, 9.857], [1.851, 8.677, 5.515], [6.464, 0.393, 20.093], [4.637, 2.127, 25.287], [6.565, 7.384, 17.922], [8.317, 3.374, 21.6], [10.031, 5.891, 20.288], [2.886, 0.979, 25.711], [6.701, 1.034, 18.063], [1.028, 9.868, 20.07], [2.884, 10.044, 24.183], [6.389, 10.043, 24.182], [10.02, 2.107, 21.741], [4.636, 3.38, 23.705], [9.815, 7.303, 21.863], [6.389, 8.67, 25.652], [9.887, 8.669, 25.663], [8.147, 8.632, 23.7], [6.155, 5.103, 14.447], [2.884, 6.231, 25.712], [6.397, 9.894, 21.947], [4.637, 0.655, 23.896], [9.884, 4.789, 24.188], [8.136, 5.908, 23.892], [6.387, 0.978, 25.71], [2.846, 4.514, 22.08], [8.15, 8.416, 21.544], [4.636, 7.378, 25.284], [0.974, 8.538, 21.601], [1.128, 8.632, 23.7], [8.139, 3.382, 23.703], [9.812, 9.865, 22.002], [8.385, 7.173, 19.849], [9.419, 1.016, 18.229], [1.135, 0.659, 23.894], [2.883, 4.791, 24.19], [4.635, 5.905, 23.897], [2.774, 0.509, 20.177], [6.362, 4.204, 21.947], [6.388, 3.42, 25.658], [6.442, 7.334, 21.662], [8.138, 0.658, 23.891], [1.54, 10.408, 15.751], [1.356, 7.033, 20.43], [1.135, 3.38, 23.708], [2.882, 8.671, 25.651], [6.386, 6.23, 25.71], [8.138, 2.125, 25.285], [6.386, 4.792, 24.187], [4.457, 3.37, 21.56], [4.637, 8.63, 23.7], [4.263, 7.117, 20.121], [2.868, 1.962, 21.595], [8.645, 7.845, 17.929], [8.22, 9.692, 19.878], [8.41, 4.552, 20.032], [9.995, 4.607, 22.065], [8.138, 7.378, 25.283], [1.0, 4.47, 19.874], [9.882, 3.418, 25.661], [9.84, 0.697, 20.283], [6.461, 6.011, 16.213], [1.133, 7.379, 25.284], [7.89, 1.684, 20.633], [9.883, 6.226, 25.712], [9.886, 10.04, 24.185], [9.886, 0.974, 25.712], [1.134, 5.906, 23.896], [4.749, 8.464, 21.471], [5.119, 1.863, 20.327], [2.898, 9.493, 21.918], [1.198, 3.259, 21.461], [2.886, 3.42, 25.663], [1.135, 2.125, 25.289], [3.774, 4.207, 14.968], [0.136, 3.467, 13.48], [2.907, 4.023, 17.237], [10.263, 8.778, 16.836], [3.196, 0.986, 18.302], [4.693, 9.762, 19.864], [0.352, 0.876, 12.722], [2.428, 8.248, 17.194], [9.27, 5.232, 13.938], [8.443, 1.042, 15.751], [6.207, 4.557, 17.473], [0.018, 5.75, 15.889], [10.182, 6.369, 18.23], [3.559, 2.015, 15.325], [7.396, 6.159, 12.781], [2.666, 5.862, 18.906], [0.285, 3.352, 15.688], [8.882, 9.502, 14.829], [2.826, 0.541, 13.789], [4.622, 6.774, 16.174], [7.469, 7.906, 11.073], [1.09, 1.818, 19.779], [1.26, 1.981, 17.238], [4.693, 8.802, 17.048], [2.398, 6.989, 12.993], [4.377, 4.316, 19.773], [6.972, 8.239, 14.13], [4.807, 2.733, 17.987], [6.336, 5.798, 19.782], [7.818, 9.524, 17.017]]}, "structure_after_r2SCAN": {"cell_angstrom": [10.5, 10.5, 31.0], "elements": "O Si Si O O Si Si O O Si O O Si O O O O O Si O O O O O O O O O Si O O Si O O O Si Si O O O Si O O O Si O O Si O O Si Si Si O Si O O O O Si O O Si Si Si O Si Si O O O O Hf Hf O Hf Hf O O O Hf Hf O O O O O O O O O O Hf O O O Hf Hf Hf O O O O O O Hf O Hf O O O O O O O O O Hf Hf Hf O O O Hf O O O Hf O O Hf Hf Hf O O Hf O O Hf O O Hf O Hf La La O O O O O O O O O La O O La La O La La O O O La La La O O La La O", "tags": "100010111110100100110000101010101110111100001000010111000110101000100110121112112212122212122221121221112221121211222221211111121211212222111122111111111111111111111111111111", "positions_angstrom": [[10.156, 0.141, 10.01], [2.773, 7.508, 6.169], [5.548, 6.995, 6.973], [3.584, 1.217, 7.914], [2.659, 1.577, 10.364], [3.217, 6.475, 8.679], [0.102, 4.968, 10.592], [2.772, 2.933, 12.58], [3.669, 9.776, 9.601], [7.275, 9.414, 11.056], [8.304, 2.534, 9.166], [2.497, 7.604, 7.768], [1.196, 8.802, 16.006], [8.548, 8.969, 6.011], [0.393, 4.509, 6.747], [8.605, 9.885, 12.01], [6.854, 7.806, 7.485], [10.115, 5.268, 9.11], [3.803, 0.884, 9.446], [1.78, 5.134, 14.088], [9.142, 8.653, 8.581], [6.147, 5.694, 6.211], [2.276, 0.732, 5.781], [8.913, 0.657, 7.548], [1.182, 3.716, 10.616], [10.33, 0.14, 5.404], [0.856, 7.975, 14.59], [8.212, 4.478, 7.455], [9.685, 0.528, 11.532], [4.796, 1.503, 5.631], [9.113, 4.336, 11.105], [2.027, 4.667, 6.701], [3.11, 7.121, 10.179], [8.711, 1.92, 11.611], [5.165, 1.743, 9.814], [0.05, 9.358, 9.002], [5.33, 3.364, 9.627], [8.367, 6.831, 15.838], [5.938, 9.685, 11.998], [2.619, 9.154, 11.909], [6.69, 4.342, 6.912], [7.545, 0.778, 5.288], [4.416, 7.71, 6.017], [2.776, 3.269, 6.292], [5.473, 8.571, 13.187], [5.593, 3.934, 8.054], [2.401, 5.958, 5.733], [9.656, 5.201, 7.563], [9.346, 6.672, 6.952], [4.523, 9.335, 14.284], [8.824, 0.057, 6.016], [2.654, 3.086, 10.995], [2.658, 8.733, 10.375], [1.117, 8.559, 9.87], [1.202, 10.078, 6.109], [2.55, 5.073, 8.189], [4.798, 6.534, 8.333], [0.594, 6.102, 11.539], [3.933, 3.929, 10.291], [6.364, 1.635, 6.045], [6.618, 3.72, 10.656], [6.475, 1.238, 7.627], [8.162, 3.104, 10.654], [3.366, 1.736, 6.398], [7.773, 1.135, 8.61], [0.888, 9.844, 7.699], [8.152, 0.517, 16.863], [8.456, 7.984, 7.277], [6.737, 3.186, 5.8], [4.776, 7.232, 12.614], [7.375, 0.036, 9.788], [1.851, 8.677, 5.515], [6.502, 0.132, 19.61], [4.68, 1.828, 24.794], [6.523, 7.269, 17.585], [8.36, 3.074, 21.113], [10.052, 5.613, 19.831], [2.929, 0.68, 25.218], [6.754, 0.938, 17.65], [1.08, 9.572, 19.597], [2.927, 9.746, 23.691], [6.433, 9.744, 23.689], [10.07, 1.828, 21.266], [4.68, 3.081, 23.212], [9.851, 7.027, 21.4], [6.432, 8.372, 25.159], [9.93, 8.37, 25.17], [8.191, 8.333, 23.207], [6.074, 5.004, 14.122], [2.928, 5.932, 25.219], [6.448, 9.606, 21.449], [4.68, 0.357, 23.403], [9.928, 4.491, 23.695], [8.18, 5.609, 23.399], [6.431, 0.679, 25.217], [2.88, 4.232, 21.589], [8.171, 8.118, 21.088], [4.68, 7.079, 24.791], [1.017, 8.245, 21.12], [1.172, 8.333, 23.207], [8.182, 3.083, 23.21], [9.837, 9.574, 21.517], [8.348, 6.842, 19.467], [9.423, 0.883, 17.842], [1.179, 0.36, 23.402], [2.926, 4.492, 23.697], [4.678, 5.606, 23.404], [2.838, 0.226, 19.74], [6.41, 3.906, 21.456], [6.431, 3.121, 25.165], [6.459, 7.049, 21.251], [8.182, 0.36, 23.399], [1.559, 10.338, 15.544], [1.409, 6.691, 20.048], [1.179, 3.082, 23.215], [2.926, 8.372, 25.159], [6.43, 5.931, 25.218], [8.182, 1.827, 24.792], [6.43, 4.493, 23.694], [4.493, 3.074, 21.078], [4.681, 8.331, 23.207], [4.3, 6.835, 19.681], [2.908, 1.684, 21.149], [8.596, 7.785, 17.658], [8.276, 9.359, 19.35], [8.47, 4.222, 19.534], [10.037, 4.318, 21.584], [8.181, 7.079, 24.79], [0.995, 4.157, 19.344], [9.926, 3.119, 25.169], [9.894, 0.408, 19.835], [6.438, 5.949, 15.877], [1.176, 7.08, 24.792], [7.932, 1.334, 20.252], [9.927, 5.927, 25.219], [9.93, 9.741, 23.692], [9.93, 0.676, 25.22], [1.177, 5.608, 23.403], [4.799, 8.18, 21.002], [5.139, 1.537, 19.891], [2.952, 9.222, 21.436], [1.241, 2.993, 20.98], [2.93, 3.122, 25.17], [1.179, 1.826, 24.797], [3.782, 4.168, 14.671], [-0.005, 3.308, 13.357], [2.883, 3.836, 16.875], [10.225, 8.786, 16.702], [3.269, 0.703, 17.874], [4.757, 9.454, 19.355], [0.299, 0.805, 12.637], [2.356, 8.071, 16.865], [9.136, 5.092, 13.716], [8.506, 0.89, 15.333], [6.212, 4.427, 17.047], [-0.06, 5.68, 15.625], [10.185, 6.277, 17.866], [3.775, 1.923, 15.112], [7.299, 6.008, 12.482], [2.714, 5.627, 18.448], [0.181, 3.29, 15.517], [8.897, 9.242, 14.541], [2.858, 0.503, 13.634], [4.531, 6.56, 15.896], [7.433, 7.849, 10.858], [1.157, 1.512, 19.37], [1.251, 1.914, 16.989], [4.613, 8.669, 16.811], [2.346, 6.99, 12.933], [4.411, 4.014, 19.309], [6.892, 8.063, 13.873], [4.841, 2.481, 17.482], [6.357, 5.495, 19.358], [7.758, 9.42, 16.64]]}, "run_times": ["melt and quench of 2 cells with the learned potential PET-MAD, 64 runs (174 atoms): 2,395 to 6,739 s each on 4 vCPUs (AMD EPYC, Intel Xeon).", "r²SCAN relaxation, 128 runs (174 atoms): 139 to 1,175 s each on 16 vCPUs (AMD EPYC, Intel Xeon).", "HSE06 single point, 4 runs (174 atoms): 492 to 1,382 s each on 16 vCPUs (AMD EPYC, Intel Xeon)."]}